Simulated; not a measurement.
{"formula": "CaLaPdGe2", "space_group": "C2/m", "property": "electric field gradients and quadrupole couplings", "method": {"name": "r²SCAN", "program": "our DFT code", "known_error": "In our tests on 74 crystals, 83 quadrupole couplings of various elements lay typically 10% from the measured ones, and within 25% four times in five, though small ones can be far off."}, "notes": ["The gradients are for atoms at rest. Vzz is the tensor's principal value of largest size. A coupling is the size of eQVzz/h, for the isotope's tabulated quadrupole moment Q (Stone, IAEA, INDC(NDS)-0833, 2021). A site's number counts its element's sites in the structure's order.", "The gradient at Pd is what is left of large parts that cancel. In our repeats of gradients over 0.3 × 10²¹ V/m² that passed our other checks, our DFT code's and VASP's sizes differed by over a quarter at 3 of 36 sites of Pd and 12 of 55 of Pt."], "caution": "Some of these results are doubtful; see the notes after them.", "structure": {"cell": {"a": 10.791, "b": 4.473, "c": 10.821, "beta": 118.11}, "sites": [["Ca", "4i", 0.0256, 0, 0.3396], ["La", "4i", 0.1936, 0, 0.1153], ["Pd", "4i", 0.2652, 0, 0.6512], ["Ge", "4i", 0.3651, 0, 0.4401], ["Ge", "4i", 0.4859, 0, 0.1133]], "relaxed_in": "r²SCAN", "starting_structure": "a calculated one from the Open Quantum Materials Database"}, "values": {"sites": {"Ca": {"Vzz_1e21_V_per_m2": 0.29, "asymmetry": 0.75, "isotope": "43Ca", "quadrupole_coupling_size_MHz": 0.286, "highest_NQR_line_MHz": 0.058}, "La": {"Vzz_1e21_V_per_m2": -3.9, "asymmetry": 0.57, "Vzz_axis": "towards a neighbouring Ge", "isotope": "139La", "quadrupole_coupling_size_MHz": 19.4, "highest_NQR_line_MHz": 4.02}, "Pd": {"Vzz_1e21_V_per_m2": 8.76, "asymmetry": 0.07, "isotope": "105Pd", "quadrupole_coupling_size_MHz": 140, "highest_NQR_line_MHz": 41.9}, "Ge1": {"Vzz_1e21_V_per_m2": 8.36, "asymmetry": 0.45, "isotope": "73Ge", "quadrupole_coupling_size_MHz": 39.6, "highest_NQR_line_MHz": 6.49}, "Ge2": {"Vzz_1e21_V_per_m2": 11.4, "asymmetry": 0.02, "isotope": "73Ge", "quadrupole_coupling_size_MHz": 54.2, "highest_NQR_line_MHz": 9.03}}}, "ground_state": {"method": "r²SCAN", "program": "our DFT code", "energy_above_hull_meV_per_atom": 63, "magnetic_order": "none"}, "notes_on_the_results": {"notes": ["At Ca, Pd, Ge1 and Ge2, a coarser mesh of k-points may change the gradient by up to a quarter, or by 0.04 × 10²¹ V/m² where it is small.", "The remaining notes are on the crystal's structure and ground state.", "The crystal lies 63 meV per atom above another structure of this formula, one from OQMD in space group C2/m too but with its atoms arranged differently."]}, "run_times": {"this_property": ["Our DFT code, r²SCAN single point with electric field gradients, 2 runs (10 atoms): 28 s (960 k-points) and 56 s (1,920 k-points) on 16 vCPUs (Intel Xeon)."]}}